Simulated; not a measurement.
{"formula": "Cm2Zr2O7", "space_group": "Fd-3m", "property": "refractive index and optical absorption", "method": {"name": "r²SCAN by independent particles, moved to HSE06's gap, without excitons, local fields, phonons or spin–orbit coupling", "program": "dft", "known_error": "We have no test on magnets, and in our tests on 54 other crystals with direct gaps over 1.2 eV, it missed the refractive index measured below the gap by 3% on average."}, "notes": ["Spin–orbit coupling, which is left out, narrows the band gap by an estimated 0.40 eV, and may move the onsets by as much.", "The onsets share the error of HSE06's gap. We have no test on such magnets, and in our tests on four magnetic dioxides of actinides HSE06 missed the measured gap by 0.3 eV on average.", "The remaining notes are on the crystal's structure and ground state.", "Nearly all the compounds of Cm from which the hull is built are copies of like elements' compounds, so a missing competing phase is likelier than usual.", "The gap in r²SCAN is typically 20 to 30% too narrow, by our tests.", "With spin–orbit coupling a gap in r²SCAN is usually too narrow, so it needn't be nearer the real one than the gap without.", "r²SCAN can choose the wrong magnetic order, or give one to a crystal that really has none."], "caution": "Some of these results are doubtful; see the notes after them.", "values": {"refractive_index_at_long_wavelengths": 2.08, "electronic_permittivity": 4.33, "refractive_index_at_589_nm": 2.12, "abbe_number": 38, "onset_of_direct_absorption_at_1_per_μm_eV": 4.64, "onset_above_band_gap_eV": 0.57, "onset_of_direct_absorption_at_10_per_μm_eV": 5.77, "direct_absorption_at_589_nm_per_μm": 0, "efficiency_of_an_ideal_solar_cell_0.5_μm_thick_by_direct_absorption_percent": 0.0}, "structure": {"origin_choice": 2, "cell": {"a": 10.676}, "sites": [["Cm", "16c", 0, 0, 0], ["Zr", "16d", 0.5, 0.5, 0.5], ["O", "8a", 0.125, 0.125, 0.125], ["O", "48f", 0.415, 0.125, 0.125]], "relaxed_in": "r²SCAN", "starting_structure": "a guess, made by putting other elements into another crystal's structure, with its cell estimated from like compounds, by learned potentials and a fit to DFT's volumes"}, "ground_state": {"method": "r²SCAN", "program": "dft", "energy_above_hull_meV_per_atom": 0, "magnetic_order": "antiferromagnetic"}, "notes_on_the_results": {"notes": ["Every transition is moved up by 1.31 eV, which makes the least direct gap 4.23 eV, as in HSE06. The band gap in HSE06 is 4.08 eV, and without phonons nothing is absorbed between the two.", "The transition across r²SCAN's least direct gap, at Γ, is weak: its Kane energy 2|p|²/m is 0.16 eV, as a mean over polarisations. The first transition at that point whose mean Kane energy is 1 eV or more lies 2.12 eV higher.", "Direct absorption that is under 1 per μm, but can still matter in a thick piece, begins at the least direct gap of 4.23 eV.", "The polarisations' onsets lie close together: their spread, from where one reaches 1 per μm to where all do, is 0.01 eV.", "Up to 11 eV, the mean ε₂, smoothed by 0.1 eV, has peaks of 6.1 at 7.5 eV and 6.0 at 8.2 eV.", "In a magnet one shift for all transitions is crude, and those within an ion's own shell, which colour many such crystals, are missing. Its magnetic order, with its orbitals, has less symmetry than the given structure, and so adds to any difference between polarisations. Domains, or warmth, would average that part out. If p, d or f levels of Cm form a band edge, spin–orbit coupling mixes them, which can brighten a weak or forbidden transition, though not one that parity forbids. r²SCAN misplaces the f levels of Cm, so the transitions from or to them are unreliable.", "The order of its spins splits polarisations that the given structure makes alike, so the spread of the onsets is unsure, and the birefringence may owe something to that order."]}, "run_times": {"this_property": ["HSE06 single point with band energies (22 atoms, 3×3×3 k-mesh, bands at 4 k-points, spin-polarised): 2.3 min on 16 vCPUs (AMD EPYC).", "r²SCAN single point with independent-particle optics, 2 runs (22 atoms, 5×5×5 k-mesh, spin-polarised): 75 s (1 k-point for the optics, 103 empty bands) and 15 min (134 empty bands, k·p interpolation between the k-points) on 16 vCPUs (Intel Xeon).", "Together these used 5.0 vCPU-hours."]}}